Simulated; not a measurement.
{"formula": "TaCr4Al", "space_group": "F-43m", "property": "relaxed structure and formation energy", "method": {"name": "r²SCAN", "program": "dft", "known_error": "On alloys and other crystals with few anions or none in our tests, it missed measured formation enthalpies by 0.05 eV per atom and volumes by 1.5% on average. Its competing phases and elements may have used any of our builds. Put on one zero, their energies agreed within 0.13 meV per atom in nine of ten, but about one magnetic run in fifty ended in another state."}, "notes": ["A learned potential took the relaxation's first steps, and DFT finished it. No distortion of lower symmetry was looked for, except any that an order of spins or orbitals brings, so the crystal may be unstable against one.", "The values with spin–orbit coupling rest on a further run, with no atom moved. All the others leave it out.", "The hull is built from a list of measured and predicted phases of these elements, in the same method. Most of those were relaxed by a learned potential and then loosely by DFT, which in a few left the potential's cell as it was.", "In our tests the cohesive energies of 22 transition metals missed by 0.4 eV per atom on average, and a compound carries its elements' errors in proportion.", "The states at the Fermi level are averaged over about 0.1 eV.", "The formation energy is relative to bcc Ta, antiferromagnetic bcc Cr and fcc Al.", "Our list of phases has no other structure of this formula, so none was compared.", "r²SCAN puts the magnetic metals Cr, Fe and Co too low in energy beside many of their compounds, so one that has been made can seem unstable, most of all where that element is among its competing phases. In our tests, the formation energies of CoSb, Co₂P, Zr₂Co, HfCo₂, FeGe, FeSi and Cr₃Si lay about 0.1 to 0.2 eV per atom above measured ones, but those of Pt's alloys with Cr or Fe (CrPt₃, FePt, FePt₃ and Fe₃Pt) lay about as far below."], "structure": {"cell": {"a": 6.795}, "sites": [["Ta", "4a", 0, 0, 0], ["Cr", "16e", 0.6239, 0.6239, 0.6239], ["Al", "4c", 0.25, 0.25, 0.25]], "relaxed_in": "r²SCAN", "before_relaxation": {"source": "a calculated one from the Alexandria database", "space_group": "F-43m", "cell": {"a": 6.838}, "sites": [["Ta", "4a", 0, 0, 0], ["Cr", "16e", 0.6241, 0.6241, 0.6241], ["Al", "4c", 0.25, 0.25, 0.25]]}}, "values": {"formation_energy_eV_per_atom": 0.069, "energy_above_hull_meV_per_atom": 192, "cohesive_energy_eV_per_atom": 4.18, "band_gap_eV": 0.0, "states_at_fermi_level_per_eV_per_atom": 0.41, "unenhanced_sommerfeld_coefficient_mJ_per_K2_per_mol_of_atoms": 0.97, "density_g_per_cm3": 8.81, "volume_Å3_per_atom": 13.07, "magnetic_order": "none", "formation_energy_with_spin_orbit_eV_per_atom": 0.068, "band_gap_with_spin_orbit_eV": 0.0, "states_at_fermi_level_with_spin_orbit_per_eV_per_atom": 0.42, "dimensions_of_bonding": 3, "is_polar": false, "nearest_neighbours_Å": {"Cr–Cr": 2.38, "Cr–Al": 2.81, "Ta–Cr": 2.82}, "neighbours": {"Ta": "12 Cr at 2.82 Å and 4 Al at 2.94 Å", "Cr": "6 Cr (3 at 2.38 and 3 at 2.42 Å), 3 Al at 2.81 Å and 3 Ta at 2.82 Å [icosahedron]", "Al": "12 Cr at 2.81 Å and 4 Ta at 2.94 Å"}, "lowest_mixture_of_other_formulas": [{"formula": "Cr4Al", "space_group": "I4/m", "share_of_atoms": 0.417, "formation_energy_eV_per_atom": -0.113, "structure_is_from": "Alexandria"}, {"formula": "Cr", "share_of_atoms": 0.333}, {"formula": "Ta2Al", "space_group": "P4_2/mnm", "share_of_atoms": 0.25, "formation_energy_eV_per_atom": -0.302, "structure_is_from": "the Materials Project"}], "energy_above_that_mixture_meV_per_atom": 192}, "notes_on_the_results": {"notes": ["No lower state came from starting with parallel or opposed spins."]}, "run_times": {"relaxation_and_ground_state": ["The learned potential PET-OMat, first guess at the structure, which DFT may not use (6 atoms): 12 s on 4 vCPUs (AMD EPYC).", "r²SCAN single point, 18 runs: from 5 s (6 atoms, 432 k-points, light settings) to 39 s (12 atoms, 216 k-points, spin-polarised, light settings) on 4 vCPUs (AMD EPYC), summing to 5.4 min.", "r²SCAN relaxation (6 atoms, 8×8×8 k-mesh, 4 steps): 10 s on 4 vCPUs (AMD EPYC).", "r²SCAN relaxation, 2 runs (6 atoms, 432 k-points, spin-polarised): 10 s (7 steps) and 21 s (8 steps) on 16 vCPUs (AMD EPYC).", "r²SCAN single point with band energies (6 atoms, 8×8×8 k-mesh, bands at 108 k-points): 11 s on 4 vCPUs (AMD EPYC).", "r²SCAN single point with density of states (6 atoms, 6×6×6 k-mesh, 12×12×12 k-mesh for the density of states): 11 s on 4 vCPUs (AMD EPYC).", "r²SCAN+SOC single point with density of states (6 atoms, 6×6×6 k-mesh, 12×12×12 k-mesh for the density of states): 6 s on 16 vCPUs (AMD EPYC).", "Together these used 35 vCPU-minutes."]}}